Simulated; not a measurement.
{"formula": "HfTiO4", "space_group": "I4_1/a", "property": "shifts of the vibrations at Γ with pressure", "method": {"name": "harmonic modes at Γ, from force constants by perturbation theory in r²SCAN, in cells with 2% less and more volume, with the shape and atoms relaxed", "program": "The DFT code, with our own scripts for the modes and their slopes", "known_error": "In our tests on 14 insulators without moments, half of 62 measured slopes, all under 10 cm⁻¹ per GPa, were met within 0.4, and nine in ten within 1.1."}, "notes": ["A Grüneisen parameter is −d ln ν/d ln V, and a slope is that times the frequency over the bulk modulus, both at zero pressure and 0 K.", "In our tests, two codes' Grüneisen parameters differed by up to 0.15 for lines above 170 cm⁻¹, and mostly by up to 0.4 for those from 90 to 150, and none under 90 was compared. For a line near 90 cm⁻¹ that pressure softens fast, they were −5.9 and −4.4.", "Polar modes are taken at their transverse frequencies.", "Wavevectors q are in the reciprocal axes of the conventional cell.", "The values leave out spin–orbit coupling.", "The remaining notes are on the crystal's structure and ground state.", "In a wide-gap oxide of Ti, V, Nb, Ta, Mo or W, the gap in r²SCAN is typically 0 to 15% below the measured edge of absorption, by our tests."], "caution": "Some of these results are doubtful; see the notes after them.", "structure": {"origin_choice": 2, "cell": {"a": 4.944, "c": 10.421}, "sites": [["Hf", "4a", 0, 0.25, 0.125], ["Ti", "4b", 0, 0.25, 0.625], ["O", "16f", 0.1862, 0.0172, 0.2885]], "relaxed_in": "r²SCAN", "starting_structure": "a calculated one from the Alexandria database"}, "values": {"highest_mode_slope_cm-1_per_GPa": 3.0, "highest_mode_gruneisen_parameter": 0.81, "least_gruneisen_parameter_of_modes_from_50_cm-1": -3.6, "modes": [{"frequency_cm-1": 129, "symmetry": "Eg", "allowed_in": "Raman", "gruneisen_parameter": 2.0, "slope_cm-1_per_GPa": 1.2, "kinetic_energy_and_motion": "Hf 88%"}, {"frequency_cm-1": 134, "symmetry": "Au", "allowed_in": "infrared", "gruneisen_parameter": 0.7, "slope_cm-1_per_GPa": 0.4, "kinetic_energy_and_motion": "Ti 51%, O 35%; bends TiO₄ groups"}, {"frequency_cm-1": 135, "symmetry": "Bg", "allowed_in": "Raman", "gruneisen_parameter": 0.4, "slope_cm-1_per_GPa": 0.3, "kinetic_energy_and_motion": "Hf 56%, Ti 29%, O 15%"}, {"frequency_cm-1": 139, "symmetry": "Eu", "allowed_in": "infrared", "gruneisen_parameter": -3.6, "slope_cm-1_per_GPa": -2.3, "kinetic_energy_and_motion": "O 89%; bends TiO₄ groups"}, {"frequency_cm-1": 219, "symmetry": "Bg", "allowed_in": "Raman", "gruneisen_parameter": 0.89, "slope_cm-1_per_GPa": 0.9, "kinetic_energy_and_motion": "Hf 42%, O 37%, Ti 21%"}, {"frequency_cm-1": 240, "symmetry": "Au", "allowed_in": "infrared", "gruneisen_parameter": 0.75, "slope_cm-1_per_GPa": 0.8, "kinetic_energy_and_motion": "O 73%, Hf 25%"}, {"frequency_cm-1": 241, "symmetry": "Ag", "allowed_in": "Raman", "gruneisen_parameter": 0.33, "slope_cm-1_per_GPa": 0.4, "kinetic_energy_and_motion": "O 100%; turns TiO₄ groups"}, {"frequency_cm-1": 242, "symmetry": "Eg", "allowed_in": "Raman", "gruneisen_parameter": 1.27, "slope_cm-1_per_GPa": 1.4, "kinetic_energy_and_motion": "O 46%, Ti 45%; shifts TiO₄ groups"}, {"frequency_cm-1": 245, "symmetry": "Eu", "allowed_in": "infrared", "gruneisen_parameter": 1.62, "slope_cm-1_per_GPa": 1.9, "kinetic_energy_and_motion": "Ti 38%, Hf 32%, O 30%"}, {"frequency_cm-1": 303, "symmetry": "Bu", "allowed_in": "neither Raman nor infrared", "gruneisen_parameter": 0.1, "slope_cm-1_per_GPa": 0.1, "kinetic_energy_and_motion": "O 100%; turns TiO₄ groups"}, {"frequency_cm-1": 339, "symmetry": "Ag", "allowed_in": "Raman", "gruneisen_parameter": 1.05, "slope_cm-1_per_GPa": 1.6, "kinetic_energy_and_motion": "O 100%; bends TiO₄ groups"}, {"frequency_cm-1": 379, "symmetry": "Bg", "allowed_in": "Raman", "gruneisen_parameter": 1.39, "slope_cm-1_per_GPa": 2.5, "kinetic_energy_and_motion": "O 69%, Ti 30%; bends TiO₄ groups"}, {"frequency_cm-1": 408, "symmetry": "Eg", "allowed_in": "Raman", "gruneisen_parameter": 0.86, "slope_cm-1_per_GPa": 1.6, "kinetic_energy_and_motion": "O 68%, Ti 30%; bends TiO₄ groups"}, {"frequency_cm-1": 412, "symmetry": "Eu", "allowed_in": "infrared", "gruneisen_parameter": 1.87, "slope_cm-1_per_GPa": 3.6, "kinetic_energy_and_motion": "O 94%; turns TiO₄ groups"}, {"frequency_cm-1": 476, "symmetry": "Eg", "allowed_in": "Raman", "gruneisen_parameter": 2.02, "slope_cm-1_per_GPa": 4.5, "kinetic_energy_and_motion": "O 97%; stretches Hf–O"}, {"frequency_cm-1": 492, "symmetry": "Au", "allowed_in": "infrared", "gruneisen_parameter": 1.06, "slope_cm-1_per_GPa": 2.4, "kinetic_energy_and_motion": "O 79%, Ti 20%; bends TiO₄ groups"}, {"frequency_cm-1": 530, "symmetry": "Bg", "allowed_in": "Raman", "gruneisen_parameter": 1.39, "slope_cm-1_per_GPa": 3.4, "kinetic_energy_and_motion": "O 99%; bends TiO₄ groups"}, {"frequency_cm-1": 588, "symmetry": "Eu", "allowed_in": "infrared", "gruneisen_parameter": 1.29, "slope_cm-1_per_GPa": 3.5, "kinetic_energy_and_motion": "O 65%, Ti 34%; stretches Ti–O antisymmetrically"}, {"frequency_cm-1": 626, "symmetry": "Au", "allowed_in": "infrared", "gruneisen_parameter": 1.35, "slope_cm-1_per_GPa": 3.9, "kinetic_energy_and_motion": "O 91%; stretches Ti–O antisymmetrically"}, {"frequency_cm-1": 637, "symmetry": "Bu", "allowed_in": "neither Raman nor infrared", "gruneisen_parameter": 1.44, "slope_cm-1_per_GPa": 4.3, "kinetic_energy_and_motion": "O 100%; bends TiO₄ groups"}, {"frequency_cm-1": 711, "symmetry": "Eg", "allowed_in": "Raman", "gruneisen_parameter": 1.22, "slope_cm-1_per_GPa": 4.0, "kinetic_energy_and_motion": "O 87%; stretches Ti–O antisymmetrically"}, {"frequency_cm-1": 715, "symmetry": "Bg", "allowed_in": "Raman", "gruneisen_parameter": 1.02, "slope_cm-1_per_GPa": 3.4, "kinetic_energy_and_motion": "O 80%, Ti 20%; stretches Ti–O antisymmetrically"}, {"frequency_cm-1": 742, "symmetry": "Bu", "allowed_in": "neither Raman nor infrared", "gruneisen_parameter": 0.9, "slope_cm-1_per_GPa": 3.1, "kinetic_energy_and_motion": "O 100%; stretches Ti–O symmetrically"}, {"frequency_cm-1": 786, "symmetry": "Ag", "allowed_in": "Raman", "gruneisen_parameter": 0.81, "slope_cm-1_per_GPa": 3.0, "kinetic_energy_and_motion": "O 100%; stretches Ti–O symmetrically"}], "bulk_modulus_GPa": 215, "percent_change_of_axes_for_1_percent_of_volume": {"a": 0.27, "c": 0.46}}, "measured": ["Measured on HfTiO4 (columbite-type (alpha-PbO2), disordered cations, Pbcn): bulk modulus 147 GPa (ceramic, 300 K, high-pressure x-ray diffraction)."], "ground_state": {"method": "r²SCAN", "program": "dft", "energy_above_hull_meV_per_atom": 19, "magnetic_order": "none"}, "notes_on_the_results": {"notes": ["Its harmonic spectrum, by frozen waves, has a mode of 34i cm⁻¹ at q = (1/2, 0, 1/2), so the crystal may distort at 0 K, and all of this is for the undistorted structure."]}, "run_times": {"this_property": ["r²SCAN relaxation in a fixed cell, 5 runs (12 atoms, 288 k-points): from 7 s (1 step) to 11 s (4 steps) on 16 vCPUs (AMD EPYC), summing to 46 s.", "r²SCAN DFPT Γ-point phonons with their ground state, 3 runs (12 atoms, 75 k-points): 15 to 16 s each on 16 vCPUs (AMD EPYC), summing to 47 s.", "Together these used 25 vCPU-minutes."]}}